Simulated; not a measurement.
{"formula": "SbO2F", "space_group": "C2/c", "property": "electric field gradients and quadrupole couplings", "method": {"name": "r²SCAN", "program": "dft", "known_error": "In our tests on 74 crystals, 83 quadrupole couplings of various elements lay typically 10% from the measured ones, and within 25% four times in five, though small ones can be far off."}, "notes": ["The gradients are for atoms at rest. Vzz is the tensor's principal value of largest size. A coupling is the size of eQVzz/h, for the isotope's tabulated quadrupole moment Q (Stone, IAEA, INDC(NDS)-0833, 2021).", "Spin–orbit coupling is left out, which can move the gradients at and beside Sb. In our tests it moved some heavy elements' by next to nothing, and Bi's in Bi₂Se₃ by over half.", "The remaining notes are on the crystal's structure and ground state.", "The gap in r²SCAN is typically 20 to 30% too narrow, by our tests."], "caution": "The crystal's structure or ground state is in some doubt; see the notes after the results.", "values": {"sites": {"Sb": {"Vzz_1e21_V_per_m2": 37.0, "asymmetry": 0.05, "Vzz_axis": "towards a neighbouring F", "isotope": "121Sb", "quadrupole_coupling_size_MHz": 486, "highest_NQR_line_MHz": 146}, "O": {"Vzz_1e21_V_per_m2": 14.5, "asymmetry": 0.56, "isotope": "17O", "quadrupole_coupling_size_MHz": 9.01, "highest_NQR_line_MHz": 2.56}, "F": {"Vzz_1e21_V_per_m2": 15.9, "asymmetry": 0.21}}}, "structure": {"cell": {"a": 9.114, "b": 4.899, "c": 5.252, "beta": 120.86}, "sites": [["Sb", "4c", 0.25, 0.25, 0], ["O", "8f", 0.1867, 0.0707, 0.2545], ["F", "4e", 0, 0.6145, 0.25]], "relaxed_in": "r²SCAN", "starting_structure": "a calculated one from the Materials Project"}, "ground_state": {"method": "r²SCAN", "program": "dft", "energy_above_hull_meV_per_atom": 40, "magnetic_order": "none"}, "notes_on_the_results": {"notes": ["Among the atoms of Sb, Vzz lies along 2 different directions.", "By Löwdin's projections, Sb's p orbital along the axis of Vzz holds 0.50 electrons, and the two across it 0.57 each on average. These counts move charge from anions to cations, so they compare only between sites with like neighbours, and to about 0.03 electron. In our tests an imbalance of under 0.2 electron followed the gradient poorly.", "The remaining notes are on the crystal's structure and ground state.", "The crystal lies 40 meV per atom above another structure of this formula, one from our own calculations in space group P2_1/c, whose strongest bonds, judged by their lengths, form layers."]}, "run_times": {"this_property": ["r²SCAN single point with electric field gradients (8 atoms, 384 k-points): 9 s on 4 vCPUs (AMD EPYC).", "r²SCAN single point (8 atoms, 384 k-points): 16 s on 4 vCPUs (AMD EPYC).", "Together these used 1.7 vCPU-minutes."]}}